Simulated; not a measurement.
{"material": "amorphous CaSiO₃ on 4H-SiC", "family": "amorphous insulators on GaN and silicon carbide", "design": {"channel": "4H-SiC", "host": "Si", "guest": "Ca", "share": 0.5, "nitrogen": 0}, "what": "one cell of amorphous CaSiO₃", "formula": "Ca23O69Si23", "method": "Quenched from the melt with the learned potential PET-MAD, which also gave the vibrations, and relaxed with its cell in r²SCAN (our DFT code). The gap with vibrations is from one snapshot, so its difference from the gap at rest is noisy. A gap is at Γ. It passes over one filled level for every 20 anions, and up to as many empty ones that are spread over fewer than ten atoms. The optical permittivity is from r²SCAN in VASP.", "check_against_measurements": {"summary": "Barriers for holes were compared with 18 photoemission values from three groups, mostly of simple oxides on GaN. A change of insulator within one group's values was 0.63 eV off, against 1.03 eV for predicting no change, but among the metal oxides alone it was hardly better than predicting no change. Barriers for electrons failed the same check (1.6 eV off, no better than no change), and oxynitrides, the interface's own dipole and the other properties are unchecked.", "properties": {"barrier for holes": {"bar": "missed, with an error in a change of 0.63 eV, where 0.5 was allowed and predicting no change gives 1.03", "least_change_taken_as_resolved": "0.65 eV"}}, "failed": {"barrier for electrons": "an error in a change of 1.63 eV, against a bar of 0.50 and 1.60 for predicting no change"}}, "known_limit": "Against 12 measured cases on GaN and SiC, ten of this method's conduction edges were within about 0.8 eV, as often high as low. MgO's was about 3 eV too low, and that of an oxide of Al and Ti 1.5 eV too high. So a change in the barrier for electrons between insulators was no better than predicting none.", "caveats": ["By our own rule, a cell is partly crystallised if its cations' strongest Bragg peak is over half a perfect crystal's. Glassy ones have 0.15 to 0.4 of it, and some lie between.", "The hybrid's gaps of these glasses can miss those of real films by about 2 eV either way. Silica's is 9.9 eV against a measured 8.9 (Afanas'ev and Stesmans, 2000), and MgO's barriers on GaN are 2.3 eV for holes and 0.1 for electrons, against a measured 1.2 and 2.8 (Supardan and colleagues, 2019)."], "quench_ps": 13.8, "partly_crystallised": false, "density_g_cm3": 2.705, "optical_permittivity_zz": 2.606, "gap_ev": {"r2scan": 4.003, "hse06": 4.981, "dielectric_dependent_pbe0": 6.919, "dielectric_dependent_pbe0_with_vibrations": 6.502}, "cations": {"Ca": {"anions_around": 6.174, "median_bond_angstrom": 2.414}, "Si": {"anions_around": 4.0, "median_bond_angstrom": 1.632}}, "largest_force_left_ev_angstrom": 0.09, "structure_from_learned_potential": {"lattice_angstrom": [[11.916, 0.0, 0.0], [0.0, 11.916, 0.0], [0.0, 0.0, 11.916]], "sites_fractional": [["O", 0.9764, 0.0414, 0.3697], ["O", 0.6737, 0.2127, 0.6379], ["O", 0.673, 0.6418, 0.4408], ["O", 0.5853, 0.0558, 0.7673], ["Ca", 0.9484, 0.4296, 0.8729], ["Ca", 0.2782, 0.8561, 0.8819], ["Ca", 0.3639, 0.2883, 0.7749], ["Ca", 0.2648, 0.1301, 0.5404], ["O", 0.0897, 0.056, 0.5719], ["Si", 0.5674, 0.6384, 0.535], ["O", 0.912, 0.2546, 0.3434], ["Si", 0.0273, 0.9884, 0.9159], ["Si", 0.2965, 0.5584, 0.2336], ["O", 0.7353, 0.5137, 0.061], ["Ca", 0.5643, 0.7399, 0.0009], ["Si", 0.8708, 0.1862, 0.8494], ["Ca", 0.5243, 0.2604, 0.5217], ["O", 0.056, 0.8626, 0.4575], ["O", 0.2288, 0.6555, 0.3028], ["Ca", 0.261, 0.1324, 0.9656], ["O", 0.3311, 0.2539, 0.4191], ["Ca", 0.2731, 0.4068, 0.5543], ["O", 0.9891, 0.8631, 0.9321], ["Ca", 0.548, 0.0077, 0.9714], ["O", 0.026, 0.0643, 0.0328], ["O", 0.2152, 0.5715, 0.6798], ["Ca", 0.601, 0.5206, 0.2396], ["Si", 0.4631, 0.2632, 0.0933], ["O", 0.3709, 0.2611, 0.2043], ["O", 0.4248, 0.864, 0.0288], ["O", 0.9349, 0.0632, 0.8348], ["O", 0.2431, 0.5324, 0.1124], ["O", 0.1479, 0.0053, 0.8565], ["Ca", 0.8524, 0.8004, 0.027], ["O", 0.9941, 0.5584, 0.7448], ["O", 0.76, 0.0988, 0.3299], ["O", 0.8569, 0.382, 0.1738], ["O", 0.3609, 0.4972, 0.8283], ["O", 0.6159, 0.9265, 0.2871], ["Si", 0.0201, 0.2022, 0.0275], ["Si", 0.4546, 0.0275, 0.7259], ["Si", 0.7214, 0.5133, 0.4809], ["O", 0.0777, 0.4602, 0.5551], ["Si", 0.8972, 0.7188, 0.2654], ["O", 0.0596, 0.6754, 0.5631], ["O", 0.4272, 0.5901, 0.2091], ["O", 0.3835, 0.0326, 0.8428], ["O", 0.5394, 0.3736, 0.1185], ["Si", 0.3783, 0.3357, 0.321], ["O", 0.8965, 0.239, 0.9739], ["Si", 0.2948, 0.6078, 0.7886], ["Ca", 0.6487, 0.2611, 0.2566], ["Si", 0.9661, 0.33, 0.2423], ["O", 0.5865, 0.7156, 0.6494], ["O", 0.5525, 0.8288, 0.84], ["O", 0.04, 0.4265, 0.2898], ["O", 0.1981, 0.0111, 0.3843], ["O", 0.7617, 0.4866, 0.8311], ["Si", 0.8782, 0.1322, 0.3952], ["Ca", 0.77, 0.0258, 0.6299], ["O", 0.6088, 0.7245, 0.1977], ["Si", 0.7058, 0.5579, 0.9321], ["O", 0.7528, 0.6859, 0.9201], ["Ca", 0.551, 0.4583, 0.7519], ["O", 0.5388, 0.1518, 0.1026], ["O", 0.5476, 0.1219, 0.3659], ["O", 0.0295, 0.2469, 0.154], ["O", 0.6132, 0.5115, 0.5758], ["Si", 0.0816, 0.5639, 0.6434], ["O", 0.8079, 0.8184, 0.2366], ["O", 0.1086, 0.2468, 0.9367], ["O", 0.3526, 0.8818, 0.25], ["Si", 0.0803, 0.9998, 0.4511], ["Ca", 0.0862, 0.1556, 0.7325], ["O", 0.4211, 0.123, 0.6384], ["O", 0.4465, 0.9024, 0.6668], ["Ca", 0.4035, 0.4813, 0.0131], ["O", 0.9274, 0.7042, 0.398], ["O", 0.843, 0.5994, 0.2252], ["O", 0.9225, 0.2693, 0.7556], ["O", 0.0061, 0.7446, 0.1915], ["Ca", 0.4568, 0.7467, 0.3183], ["Ca", 0.3656, 0.0796, 0.2846], ["Si", 0.3279, 0.9005, 0.1166], ["Ca", 0.91, 0.3391, 0.5653], ["Ca", 0.0822, 0.5631, 0.3896], ["Ca", 0.1625, 0.8344, 0.2759], ["O", 0.3813, 0.2821, 0.9861], ["O", 0.3094, 0.035, 0.1084], ["O", 0.3843, 0.7089, 0.7487], ["Si", 0.6451, 0.0282, 0.3779], ["Ca", 0.8209, 0.6447, 0.7109], ["O", 0.8794, 0.8046, 0.6031], ["O", 0.5694, 0.5598, 0.9282], ["Si", 0.6759, 0.8415, 0.1996], ["O", 0.8671, 0.1522, 0.5266], ["O", 0.2136, 0.2611, 0.6632], ["O", 0.5522, 0.2791, 0.8194], ["O", 0.7165, 0.4248, 0.3816], ["O", 0.2211, 0.671, 0.882], ["Ca", 0.1219, 0.6611, 0.0459], ["Si", 0.632, 0.1903, 0.7626], ["O", 0.2953, 0.4471, 0.3213], ["O", 0.5065, 0.3673, 0.347], ["O", 0.4504, 0.6584, 0.4802], ["Si", 0.9713, 0.77, 0.5148], ["O", 0.2153, 0.8315, 0.082], ["O", 0.6825, 0.8891, 0.0719], ["Si", 0.8585, 0.5091, 0.122], ["Si", 0.4963, 0.7881, 0.7271], ["O", 0.4327, 0.3771, 0.6314], ["O", 0.6683, 0.9753, 0.4961], ["O", 0.9561, 0.5387, 0.0348], ["O", 0.8315, 0.5133, 0.5579], ["O", 0.7404, 0.1603, 0.844]]}, "structure_after_r2scan": {"lattice_angstrom": [[12.022, -0.03, 0.214], [-0.03, 11.748, 0.104], [0.214, 0.104, 11.618]], "sites_fractional": [["O", 0.9822, 0.025, 0.3686], ["O", 0.6808, 0.2436, 0.6423], ["O", 0.6522, 0.5918, 0.4079], ["O", 0.5845, 0.0532, 0.747], ["Ca", 0.9478, 0.412, 0.8814], ["Ca", 0.2887, 0.8687, 0.8627], ["Ca", 0.3661, 0.2966, 0.7883], ["Ca", 0.2645, 0.1553, 0.5387], ["O", 0.0896, 0.0864, 0.5636], ["Si", 0.5516, 0.6078, 0.5134], ["O", 0.885, 0.2266, 0.3641], ["Si", 0.0371, 0.972, 0.9027], ["Si", 0.2679, 0.5772, 0.244], ["O", 0.7397, 0.5198, 0.0842], ["Ca", 0.6, 0.7881, 0.9503], ["Si", 0.8682, 0.1614, 0.8467], ["Ca", 0.532, 0.2735, 0.519], ["O", 0.0764, 0.8712, 0.4863], ["O", 0.1894, 0.654, 0.3287], ["Ca", 0.2527, 0.1082, 0.9899], ["O", 0.3513, 0.2767, 0.4274], ["Ca", 0.3021, 0.4364, 0.5516], ["O", 0.0121, 0.84, 0.9171], ["Ca", 0.5315, 0.1041, 0.9751], ["O", 0.0145, 0.034, 0.0314], ["O", 0.231, 0.5912, 0.6774], ["Ca", 0.5656, 0.537, 0.206], ["Si", 0.4446, 0.3006, 0.0874], ["O", 0.3608, 0.2642, 0.2036], ["O", 0.4214, 0.8181, 0.0087], ["O", 0.9378, 0.0418, 0.8296], ["O", 0.2154, 0.5751, 0.1176], ["O", 0.1537, 0.0101, 0.8438], ["Ca", 0.8662, 0.8493, 0.042], ["O", 0.0185, 0.5515, 0.7675], ["O", 0.7614, 0.0526, 0.3336], ["O", 0.8463, 0.3704, 0.1986], ["O", 0.3669, 0.4985, 0.8393], ["O", 0.5983, 0.9114, 0.2982], ["Si", 0.0026, 0.1748, 0.0358], ["Si", 0.4523, 0.0338, 0.7177], ["Si", 0.7222, 0.4981, 0.4898], ["O", 0.1037, 0.4632, 0.5639], ["Si", 0.8991, 0.7245, 0.2635], ["O", 0.0442, 0.6716, 0.579], ["O", 0.3943, 0.6248, 0.2194], ["O", 0.3857, 0.0463, 0.8406], ["O", 0.4607, 0.435, 0.0824], ["Si", 0.3794, 0.3506, 0.3119], ["O", 0.8825, 0.2078, 0.9781], ["Si", 0.3151, 0.6106, 0.7834], ["Ca", 0.6616, 0.2635, 0.265], ["Si", 0.9508, 0.3019, 0.2615], ["O", 0.5442, 0.7425, 0.55], ["O", 0.6201, 0.806, 0.751], ["O", 0.0358, 0.3865, 0.3094], ["O", 0.2054, 0.0212, 0.3776], ["O", 0.7757, 0.5021, 0.8498], ["Si", 0.8688, 0.0917, 0.4063], ["Ca", 0.7484, 0.9493, 0.6474], ["O", 0.5926, 0.7284, 0.183], ["Si", 0.7231, 0.58, 0.9527], ["O", 0.7813, 0.7053, 0.9494], ["Ca", 0.5611, 0.459, 0.7815], ["O", 0.5608, 0.2326, 0.109], ["O", 0.556, 0.1224, 0.3623], ["O", 0.9981, 0.2101, 0.1683], ["O", 0.6341, 0.538, 0.6037], ["Si", 0.0982, 0.5638, 0.6534], ["O", 0.7922, 0.8045, 0.2386], ["O", 0.0967, 0.2298, 0.9514], ["O", 0.3494, 0.8704, 0.2412], ["Si", 0.0899, 0.0086, 0.4532], ["Ca", 0.0921, 0.1724, 0.7367], ["O", 0.4238, 0.1231, 0.6201], ["O", 0.4311, 0.8998, 0.6815], ["Ca", 0.384, 0.596, 0.0176], ["O", 0.9405, 0.7311, 0.3948], ["O", 0.8725, 0.5881, 0.2489], ["O", 0.9157, 0.2575, 0.7575], ["O", 0.9941, 0.7648, 0.1702], ["Ca", 0.4543, 0.7531, 0.337], ["Ca", 0.3829, 0.0772, 0.284], ["Si", 0.3541, 0.8959, 0.1026], ["Ca", 0.8464, 0.2898, 0.5654], ["Ca", 0.0377, 0.541, 0.4049], ["Ca", 0.1591, 0.8374, 0.2637], ["O", 0.3805, 0.2441, 0.9827], ["O", 0.3978, 0.0282, 0.0957], ["O", 0.4241, 0.6897, 0.7372], ["Si", 0.6353, 0.0138, 0.3869], ["Ca", 0.8469, 0.6322, 0.7066], ["O", 0.8763, 0.808, 0.6045], ["O", 0.5902, 0.5947, 0.9397], ["Si", 0.6648, 0.8403, 0.1968], ["O", 0.8446, 0.0932, 0.5412], ["O", 0.2271, 0.2745, 0.6759], ["O", 0.5613, 0.2597, 0.8381], ["O", 0.7067, 0.3718, 0.4443], ["O", 0.2483, 0.6821, 0.8808], ["Ca", 0.0922, 0.6636, 0.0094], ["Si", 0.6392, 0.1837, 0.758], ["O", 0.2874, 0.4525, 0.3111], ["O", 0.5112, 0.3802, 0.3142], ["O", 0.4339, 0.5786, 0.4686], ["Si", 0.9797, 0.7789, 0.5214], ["O", 0.2253, 0.8975, 0.0618], ["O", 0.6857, 0.911, 0.077], ["Si", 0.8618, 0.4994, 0.141], ["Si", 0.5107, 0.7861, 0.6801], ["O", 0.4553, 0.388, 0.6445], ["O", 0.633, 0.9655, 0.5132], ["O", 0.9584, 0.5137, 0.0447], ["O", 0.8446, 0.5175, 0.5365], ["O", 0.7405, 0.1296, 0.835]]}, "run_times": ["r²SCAN and HSE06 on the channel's crystal in our DFT code (8 atoms): 8 s on 16 vCPUs (Intel Xeon).", "melt, quench and vibrations of the glass with PET-MAD, 6 runs (115 atoms): 2,171 to 2,565 s each on 4 vCPUs (AMD EPYC).", "r²SCAN relaxation of the glass in our DFT code, 6 runs (115 atoms): 167 to 772 s each on 16 vCPUs (AMD EPYC, Intel Xeon).", "levels of the glass in our DFT code, once with HSE06 and twice with dielectric-dependent PBE0, 6 runs (115 atoms): 275 to 864 s each on 16 vCPUs (AMD EPYC, Intel Xeon).", "melt and quench of the insulator on the channel with PET-MAD, 10 runs (285 atoms): 817 to 3,492 s each on 16 vCPUs (AMD EPYC, Intel Xeon).", "r²SCAN relaxation of the stack in our DFT code, 10 runs (381 atoms): 195 to 561 s each on 16 vCPUs (AMD EPYC, Intel Xeon)."]}